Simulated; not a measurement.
{"material": "amorphous SiO₂/largely crystalline HfO₂ with an oxide layer of 75% Ti and 25% V", "family": "dipole layers between amorphous silica and largely crystalline hafnia", "design": {"dopant": "V", "codopant": "Ti", "share": 75}, "added_cations_1e14_per_cm2": {"Ti": 5.44, "V": 1.81}, "method": "Learned potentials made this structure. NEP89 quenched the two films, and PET-MAD relaxed them, and then, with every mass set to 25 u, melted the middle of the stack at 5000 K, held it at 3200 K for 4.5 ps, cooled it to 1400 K in 9 ps and then to 100 K, and relaxed it. r²SCAN at 500 eV (PAW, Γ point, dipole correction) then relaxed it for up to 12 steps, towards 0.12 eV/Å. Atoms tagged 0 stayed where the potentials put them, and those tagged 2 moved as one body. The undoped stacks' and crystalline oxides' values were calculated beforehand in the DFT code, with the same PAW files. A threshold shift is the vacuum step of a blank, which is the same stack with a layer of HfO₂, less this stack's.", "check_against_measurements": "This method missed its check: for six elements, differences between mean shifts were 0.32 V off, where 0.25 was allowed and predicting no change gives 0.44. That supports a large change's direction, and not its size. The other quantities are unchecked. Measured with Ti alone, in other stacks: about +0.25 V for 1 nm of its oxide (Maeng et al., Applied Physics Letters 96, 082905, 2010). No measured shift was compared for V.", "limits": "There is no silicon channel, gate metal or fixed charge, and the layer was put at the interface by hand. The potentials have no explicit long-range electrostatics. PET-MAD's energies favour large dipoles more than r²SCAN's do, so it probably exaggerates differences between layers. The slab's free faces can set its gap. The melt's height is fixed by an assumed volume for each oxide, which the added thickness mostly repeats.", "note": "This is one small glass. Its step scatters from glass to glass by 0.6 to 1.2 V, depending on the layer, so only the mean of many is a prediction. A state's shares are as the DFT code divides it among the atoms, and another division would give other shares.", "zero_of_the_shifts": "The blank only adds HfO₂ to HfO₂, which should shift nothing, yet its vacuum step lies 0.26 ± 0.05 V from that of the stack with no layer, for an unknown cause. So the zero of these shifts is unsure by about that much, and those from the blank were mostly more negative than the measured ones. This layer's mean shift is negative from the blank and positive from the stack with no layer, so the calculation doesn't show which way it moves a threshold.", "threshold_shift_of_all_cells_V": {"mean": -0.18, "standard_error": 0.066, "cells": 126, "mean_from_the_stack_with_no_layer": 0.095}, "r2SCAN": {"vacuum_step_hafnia_less_silica_eV": -1.661, "slab_gap_eV": 2.868, "highest_filled_state_shares": {"Si": 0.0, "O": 0.95, "Hf": 0.04, "Ti": 0.0, "V": 0.0}, "lowest_empty_state_shares": {"Si": 0.0, "O": 0.24, "Hf": 0.02, "Ti": 0.42, "V": 0.31}, "threshold_shift_V": 0.117, "largest_force_left_eV_per_angstrom": 0.086, "dopants": {"Ti": {"effective_coordination_number": 4.5, "oxygen_bond_angstrom": 1.878, "share_of_its_oxygens_on_Si": 0.1, "share_of_its_oxygens_on_Hf": 0.5}, "V": {"effective_coordination_number": 3.89, "oxygen_bond_angstrom": 1.718, "share_of_its_oxygens_on_Si": 0.0, "share_of_its_oxygens_on_Hf": 0.62}}, "Si_O_Si_bridges": 47, "oxygens_on_one_Si": 2, "O_O_bonds": 0}, "structure_from_the_learned_potentials": {"cell_angstrom": [10.5, 10.5, 29.0], "elements": "Si O Si Si Si O O O O Si O O Si O O O O O Si O O Si O O Si Si O Si O Si O O O O Si O O Si O Si O O O Si Si O Si Si Si O Si O O O Si O O O O O O O O Si O O O O O Si O O Hf O Hf O O O O O O Hf O O O Hf Hf O Hf O O Hf Hf Hf O O Hf O Hf O O Hf Hf Hf O Hf O O O Hf O O Hf Hf Hf O O O O O O Hf O O Hf O O O O O O O O O O Hf O O Hf Hf O O O O O O O O Ti Ti O O O O Ti O O O O O O O Ti Ti V V Ti O O", "tags": "0000100111000100000111001101100111011011100001101100001110011011110010002212121222122121222221112111211221222211221221211221112222211111121111111111111111111111111111111", "positions_angstrom": [[8.664, 9.329, 6.151], [10.185, 8.838, 6.09], [7.684, 6.596, 6.004], [7.259, 2.282, 8.43], [7.863, 9.567, 12.677], [2.057, 10.131, 6.072], [5.978, 1.662, 7.636], [2.277, 6.039, 11.354], [4.424, 7.563, 11.828], [2.794, 2.389, 8.982], [9.453, 3.037, 5.157], [3.985, 9.291, 7.547], [4.941, 5.082, 6.177], [10.104, 10.475, 9.404], [10.035, 4.465, 7.406], [1.264, 8.725, 8.135], [8.048, 9.364, 7.671], [1.68, 3.224, 8.203], [7.469, 8.053, 8.47], [3.753, 10.137, 12.36], [3.502, 7.384, 9.398], [2.138, 10.225, 12.193], [6.226, 5.941, 5.661], [8.746, 0.332, 5.54], [5.197, 4.379, 9.127], [3.724, 6.527, 10.772], [8.416, 2.32, 7.314], [9.165, 0.882, 10.39], [4.19, 3.133, 9.165], [5.539, 1.998, 6.09], [4.389, 0.881, 5.82], [10.349, 7.676, 15.1], [0.04, 8.07, 10.35], [7.841, 1.415, 9.642], [3.386, 0.126, 6.861], [2.223, 2.185, 10.46], [0.468, 4.932, 9.801], [2.026, 5.938, 6.024], [8.606, 0.08, 11.658], [4.852, 9.15, 11.687], [6.701, 3.715, 9.055], [6.88, 1.986, 5.167], [7.811, 8.13, 5.402], [4.512, 8.522, 8.848], [0.859, 4.606, 8.32], [10.083, 2.103, 10.92], [1.053, 2.365, 11.556], [1.22, 8.806, 6.514], [0.812, 5.296, 11.326], [4.784, 5.327, 10.4], [9.922, 4.499, 5.777], [8.8, 5.603, 5.382], [1.813, 5.718, 7.625], [5.887, 7.891, 8.329], [9.25, 7.478, 11.105], [0.994, 3.888, 12.144], [6.286, 9.407, 12.355], [4.932, 5.23, 7.78], [3.539, 5.602, 5.558], [1.846, 9.828, 10.624], [1.476, 1.176, 12.584], [0.9, 5.006, 5.261], [4.899, 9.497, 10.093], [0.72, 9.294, 9.571], [8.038, 7.738, 9.983], [9.948, 6.109, 11.732], [4.967, 3.49, 5.866], [1.839, 7.519, 5.771], [1.522, 9.197, 13.282], [8.409, 1.913, 5.743], [7.998, 6.759, 7.618], [3.024, 1.074, 8.105], [6.219, 5.22, 22.317], [7.331, 3.47, 22.027], [4.676, 10.313, 19.702], [10.052, 10.468, 21.829], [8.582, 3.458, 17.868], [7.661, 1.721, 23.841], [8.638, 1.754, 19.882], [4.852, 1.718, 23.793], [10.051, 3.463, 21.825], [3.555, 10.467, 23.416], [3.342, 6.924, 18.066], [2.083, 10.467, 22.024], [7.332, 10.472, 22.027], [2.02, 8.698, 18.545], [0.967, 1.717, 22.306], [3.313, 8.646, 20.142], [0.969, 8.717, 22.309], [2.41, 8.718, 23.839], [2.41, 1.72, 23.832], [8.807, 3.468, 23.414], [0.969, 5.216, 22.307], [9.824, 3.433, 19.75], [0.677, 1.768, 20.096], [6.047, 4.158, 14.09], [6.22, 8.722, 22.315], [0.24, 2.453, 16.233], [9.838, 6.937, 19.689], [8.7, 5.159, 19.876], [4.803, 10.47, 21.833], [4.641, 7.049, 19.746], [2.066, 5.27, 18.65], [8.806, 10.47, 23.416], [7.663, 5.219, 23.843], [1.886, 1.947, 17.987], [10.104, 1.718, 23.785], [4.853, 5.219, 23.792], [2.081, 6.967, 22.025], [6.216, 1.721, 22.316], [1.066, 0.005, 18.284], [7.591, 1.409, 16.243], [3.555, 6.967, 23.417], [3.553, 3.467, 23.416], [9.979, 0.041, 19.652], [10.05, 6.966, 21.825], [4.853, 8.717, 23.789], [8.536, 6.744, 17.95], [2.41, 5.217, 23.838], [5.924, 7.382, 17.955], [5.399, 1.962, 17.034], [8.809, 6.968, 23.417], [7.663, 8.724, 23.842], [8.778, 0.093, 17.994], [4.474, 3.26, 19.672], [6.075, 5.598, 20.102], [4.802, 6.968, 21.832], [10.105, 5.216, 23.782], [4.802, 3.468, 21.833], [2.082, 3.469, 22.02], [10.105, 8.713, 23.785], [8.65, 8.679, 19.693], [0.621, 8.742, 20.151], [3.201, 3.636, 18.054], [3.38, 1.516, 19.409], [4.331, 8.182, 16.54], [0.731, 5.279, 20.222], [7.331, 6.971, 22.032], [7.229, 1.605, 18.384], [7.175, 5.218, 18.479], [3.804, 9.648, 17.979], [5.951, 8.652, 20.197], [5.843, 1.535, 20.156], [3.515, 5.194, 20.02], [8.379, 3.374, 15.038], [5.146, 1.862, 14.576], [2.852, 1.336, 16.279], [8.641, 8.159, 12.435], [7.393, 8.741, 18.346], [6.166, 5.696, 14.984], [4.78, 6.824, 15.177], [6.424, 4.666, 16.514], [8.045, 8.684, 16.53], [8.042, 10.092, 14.181], [1.005, 9.035, 15.02], [7.783, 6.52, 14.855], [0.74, 3.668, 18.319], [10.406, 10.336, 15.597], [4.929, 9.866, 15.611], [0.799, 6.981, 18.283], [6.308, 10.252, 18.34], [6.245, 3.459, 18.796], [9.042, 6.911, 16.034], [8.608, 10.379, 15.899], [9.527, 3.572, 16.287], [4.5, 1.024, 15.896], [6.52, 2.952, 15.446], [9.984, 5.229, 16.19], [2.304, 8.546, 16.243]]}, "structure_after_r2SCAN": {"cell_angstrom": [10.5, 10.5, 29.0], "elements": "Si O Si Si Si O O O O Si O O Si O O O O O Si O O Si O O Si Si O Si O Si O O O O Si O O Si O Si O O O Si Si O Si Si Si O Si O O O Si O O O O O O O O Si O O O O O Si O O Hf O Hf O O O O O O Hf O O O Hf Hf O Hf O O Hf Hf Hf O O Hf O Hf O O Hf Hf Hf O Hf O O O Hf O O Hf Hf Hf O O O O O O Hf O O Hf O O O O O O O O O O Hf O O Hf Hf O O O O O O O O Ti Ti O O O O Ti O O O O O O O Ti Ti V V Ti O O", "tags": "0000100111000100000111001101100111011011100001101100001110011011110010002212121222122121222221112111211221222211221221211221112222211111121111111111111111111111111111111", "positions_angstrom": [[8.664, 9.329, 6.151], [10.185, 8.838, 6.09], [7.684, 6.596, 6.004], [7.259, 2.282, 8.43], [7.835, 9.498, 12.615], [2.057, 10.131, 6.072], [5.978, 1.662, 7.636], [2.285, 5.984, 11.326], [4.372, 7.554, 11.825], [2.791, 2.385, 8.984], [9.453, 3.037, 5.157], [3.985, 9.291, 7.547], [4.941, 5.082, 6.177], [10.092, 10.449, 9.394], [10.035, 4.465, 7.406], [1.264, 8.725, 8.135], [8.048, 9.364, 7.671], [1.68, 3.224, 8.203], [7.469, 8.053, 8.47], [3.714, 10.1, 12.399], [3.505, 7.372, 9.383], [2.099, 10.172, 12.193], [6.226, 5.941, 5.661], [8.746, 0.332, 5.54], [5.198, 4.376, 9.124], [3.719, 6.509, 10.751], [8.416, 2.32, 7.314], [9.154, 0.854, 10.378], [4.177, 3.143, 9.188], [5.539, 1.998, 6.09], [4.389, 0.881, 5.82], [10.234, 7.387, 14.966], [0.037, 8.038, 10.334], [7.838, 1.405, 9.636], [3.386, 0.126, 6.861], [2.207, 2.139, 10.453], [0.451, 4.9, 9.802], [2.026, 5.938, 6.024], [8.59, 0.025, 11.629], [4.804, 9.132, 11.682], [6.702, 3.713, 9.05], [6.88, 1.986, 5.167], [7.811, 8.13, 5.402], [4.512, 8.522, 8.848], [0.859, 4.606, 8.32], [10.074, 2.06, 10.932], [1.047, 2.318, 11.557], [1.22, 8.806, 6.514], [0.817, 5.251, 11.322], [4.814, 5.338, 10.399], [9.922, 4.499, 5.777], [8.8, 5.603, 5.382], [1.813, 5.718, 7.625], [5.887, 7.891, 8.329], [9.255, 7.43, 11.086], [1.001, 3.844, 12.138], [6.264, 9.358, 12.297], [4.932, 5.23, 7.78], [3.539, 5.602, 5.558], [1.832, 9.802, 10.62], [1.456, 1.126, 12.591], [0.9, 5.006, 5.261], [4.844, 9.504, 10.097], [0.709, 9.274, 9.565], [8.04, 7.716, 9.975], [9.962, 6.076, 11.729], [4.967, 3.49, 5.866], [1.839, 7.519, 5.771], [1.443, 9.1, 13.218], [8.409, 1.913, 5.743], [7.998, 6.759, 7.618], [3.024, 1.074, 8.105], [6.048, 4.914, 22.192], [7.16, 3.164, 21.901], [4.531, 10.008, 19.572], [9.881, 10.161, 21.704], [8.462, 3.184, 17.756], [7.49, 1.415, 23.715], [8.501, 1.47, 19.775], [4.681, 1.411, 23.667], [9.88, 3.157, 21.7], [3.384, 10.161, 23.29], [3.201, 6.614, 17.945], [1.912, 10.16, 21.898], [7.161, 10.166, 21.902], [1.874, 8.391, 18.416], [0.796, 1.411, 22.181], [3.165, 8.336, 20.011], [0.798, 8.411, 22.183], [2.24, 8.412, 23.713], [2.239, 1.414, 23.706], [8.636, 3.161, 23.288], [0.798, 4.91, 22.182], [9.702, 3.132, 19.62], [0.535, 1.467, 19.986], [5.879, 3.857, 13.979], [6.049, 8.415, 22.19], [0.106, 2.173, 16.076], [9.696, 6.624, 19.559], [8.552, 4.849, 19.768], [4.632, 10.164, 21.707], [4.495, 6.743, 19.622], [1.932, 4.956, 18.508], [8.635, 10.163, 23.29], [7.492, 4.912, 23.718], [1.782, 1.637, 17.822], [9.934, 1.412, 23.66], [4.682, 4.913, 23.666], [1.91, 6.661, 21.9], [6.046, 1.414, 22.191], [0.95, -0.288, 18.183], [7.533, 1.178, 16.195], [3.384, 6.66, 23.292], [3.382, 3.161, 23.29], [9.861, -0.255, 19.543], [9.879, 6.66, 21.7], [4.682, 8.411, 23.663], [8.384, 6.452, 17.836], [2.239, 4.911, 23.712], [5.772, 7.095, 17.822], [5.276, 1.64, 16.886], [8.638, 6.662, 23.291], [7.492, 8.418, 23.717], [8.655, -0.204, 17.913], [4.328, 2.956, 19.538], [5.927, 5.29, 19.967], [4.631, 6.662, 21.707], [9.934, 4.909, 23.656], [4.631, 3.161, 21.708], [1.911, 3.163, 21.895], [9.934, 8.406, 23.659], [8.51, 8.368, 19.573], [0.472, 8.427, 20.02], [3.088, 3.331, 17.9], [3.243, 1.212, 19.26], [4.201, 7.848, 16.431], [0.585, 4.969, 20.079], [7.16, 6.665, 21.907], [7.098, 1.318, 18.294], [7.05, 4.906, 18.367], [3.68, 9.338, 17.855], [5.806, 8.345, 20.069], [5.686, 1.24, 20.032], [3.36, 4.877, 19.886], [8.236, 3.104, 14.88], [5.092, 1.495, 14.439], [2.751, 1.001, 16.121], [8.63, 8.099, 12.414], [7.253, 8.439, 18.232], [6.031, 5.385, 14.874], [4.622, 6.48, 15.077], [6.289, 4.351, 16.391], [7.936, 8.408, 16.423], [7.993, 9.984, 14.132], [0.892, 8.758, 14.926], [7.646, 6.228, 14.755], [0.624, 3.34, 18.187], [10.348, 10.04, 15.606], [4.852, 9.517, 15.508], [0.65, 6.674, 18.143], [6.181, 9.967, 18.233], [6.095, 3.16, 18.665], [8.919, 6.634, 15.914], [8.542, 10.124, 15.857], [9.374, 3.27, 16.155], [4.406, 0.673, 15.755], [6.401, 2.647, 15.301], [9.824, 4.932, 16.089], [2.174, 8.239, 16.137]]}, "run_times": ["melt and quench of 2 cells with the learned potential PET-MAD, 64 runs (169 atoms): 1,965 to 6,290 s each on 4 vCPUs (AMD EPYC, Intel Xeon).", "r²SCAN relaxation, 128 runs (169 atoms): 113 to 1,026 s each on 16 vCPUs (AMD EPYC, Intel Xeon).", "HSE06 single point, 4 runs (169 atoms): 698 to 1,092 s each on 16 vCPUs (AMD EPYC, Intel Xeon)."]}